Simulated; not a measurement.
{"material": "amorphous Al₀.₈Ca₀.₂O₀.₈₅N₀.₃₇ on 4H-SiC", "family": "amorphous insulators on GaN and silicon carbide", "design": {"channel": "4H-SiC", "host": "Al", "guest": "Ca", "share": 0.2, "nitrogen": 0.3}, "what": "one periodic stack of amorphous Al₀.₈Ca₀.₂O₀.₈₅N₀.₃₇ and 4H-SiC(0001), with two interfaces", "formula": "Al43Ca11C120H24N23O53Si120", "method": "Quenched from the melt with the learned potential PET-MAD, and partly relaxed in r²SCAN with the channel's inner planes held. The barriers use this stack's line-up, HSE06 edges for the channel, and dielectric-dependent PBE0 edges for the vibrating glass. The channel is two mirrored halves, whose backs are capped with hydrogen and face each other across a gap.", "check_against_measurements": {"summary": "Barriers for holes were compared with 18 photoemission values from three groups, mostly of simple oxides on GaN. A change of insulator within one group's values was 0.63 eV off, against 1.03 eV for predicting no change, but among the metal oxides alone it was hardly better than predicting no change. Barriers for electrons failed the same check (1.6 eV off, no better than no change), and oxynitrides, the interface's own dipole and the other properties are unchecked.", "properties": {"barrier for holes": {"bar": "missed, with an error in a change of 0.63 eV, where 0.5 was allowed and predicting no change gives 1.03", "least_change_taken_as_resolved": "0.65 eV"}}, "failed": {"barrier for electrons": "an error in a change of 1.63 eV, against a bar of 0.50 and 1.60 for predicting no change"}}, "known_limit": "Against 12 measured cases on GaN and SiC, ten of this method's conduction edges were within about 0.8 eV, as often high as low. MgO's was about 3 eV too low, and that of an oxide of Al and Ti 1.5 eV too high. So a change in the barrier for electrons between insulators was no better than predicting none.", "caveats": ["By our own rule, a cell is partly crystallised if its cations' strongest Bragg peak is over half a perfect crystal's. Glassy ones have 0.15 to 0.4 of it, and some lie between.", "The hybrid's gaps of these glasses can miss those of real films by about 2 eV either way. Silica's is 9.9 eV against a measured 8.9 (Afanas'ev and Stesmans, 2000), and MgO's barriers on GaN are 2.3 eV for holes and 0.1 for electrons, against a measured 1.2 and 2.8 (Supardan and colleagues, 2019)."], "against_photoemission": "This very pair wasn't compared. In the check's Al₂O₃ on 4H-SiC, the insulator's conduction edge over the channel's valence edge is 0.82 eV below one group's measured value, and the barrier for holes is 0.71 eV above one group's measured value. Nitrogen moves the valence edge, and this design may miss by another amount.", "quench_ps": 13.8, "partly_crystallised": false, "strongest_bragg_peak_of_the_cations": 0.246, "barriers_ev": {"electrons": 0.478, "holes": 1.389}, "r2scan_gap_at_one_k_point_ev": 2.815, "largest_force_left_ev_angstrom": 0.053, "structure_from_learned_potential": {"lattice_angstrom": [[9.228, 5.328, 0.0], [-9.228, 5.328, 0.0], [0.0, 0.0, 46.608]], "sites_fractional": [["Si", 0.0013, 0.5052, 0.5885], ["Si", 0.1717, 0.8465, 0.589], ["Si", 0.9997, 0.0052, 0.5884], ["Si", 0.1663, 0.3388, 0.5912], ["Si", 0.3323, 0.6696, 0.5896], ["Si", 0.338, 0.1766, 0.5883], ["Si", 0.5006, 0.5026, 0.5852], ["Si", 0.6648, 0.8317, 0.5869], ["Si", 0.502, 0.0063, 0.5872], ["Si", 0.6692, 0.34, 0.5885], ["Si", 0.8322, 0.6682, 0.5877], ["Si", 0.8289, 0.1676, 0.5879], ["C", 0.1667, 0.6733, 0.5757], ["C", 0.3373, 0.0081, 0.5745], ["C", 0.1673, 0.1723, 0.5756], ["C", 0.3311, 0.5027, 0.575], ["C", 0.4992, 0.8371, 0.5751], ["C", 0.503, 0.3367, 0.5736], ["C", 0.6676, 0.6694, 0.5728], ["C", 0.8325, 0.002, 0.5748], ["C", 0.6659, 0.1718, 0.5742], ["C", 0.8357, 0.5027, 0.5744], ["C", 0.001, 0.8385, 0.5753], ["C", 0.9996, 0.3366, 0.576], ["Si", 0.1663, 0.6678, 0.5346], ["Si", 0.3339, 0.0013, 0.534], ["Si", 0.1669, 0.1681, 0.5346], ["Si", 0.332, 0.5001, 0.5344], ["Si", 0.4994, 0.8336, 0.5341], ["Si", 0.5005, 0.3333, 0.5336], ["Si", 0.667, 0.6672, 0.5332], ["Si", 0.8335, 0.0002, 0.534], ["Si", 0.6662, 0.1677, 0.5338], ["Si", 0.8338, 0.5001, 0.5339], ["Si", 0.0003, 0.8343, 0.5344], ["Si", 0.0004, 0.3341, 0.5347], ["C", 0.1667, 0.5, 0.5206], ["C", 0.3333, 0.8333, 0.5206], ["C", 0.1667, 1.0, 0.5206], ["C", 0.3333, 0.3333, 0.5206], ["C", 0.5, 0.6667, 0.5206], ["C", 0.5, 0.1667, 0.5206], ["C", 0.6667, 0.5, 0.5206], ["C", 0.8333, 0.8333, 0.5206], ["C", 0.6667, 1.0, 0.5206], ["C", 0.8333, 0.3333, 0.5206], ["C", 0.0, 0.6667, 0.5206], ["C", 0.0, 0.1667, 0.5206], ["Si", 0.1667, 0.5, 0.4799], ["Si", 0.3333, 0.8333, 0.4799], ["Si", 0.1667, 1.0, 0.4799], ["Si", 0.3333, 0.3333, 0.4799], ["Si", 0.5, 0.6667, 0.4799], ["Si", 0.5, 0.1667, 0.4799], ["Si", 0.6667, 0.5, 0.4799], ["Si", 0.8333, 0.8333, 0.4799], ["Si", 0.6667, 1.0, 0.4799], ["Si", 0.8333, 0.3333, 0.4799], ["Si", 0.0, 0.6667, 0.4799], ["Si", 0.0, 0.1667, 0.4799], ["C", 0.1667, 0.6667, 0.4664], ["C", 0.3333, 0.0, 0.4664], ["C", 0.1667, 0.1667, 0.4664], ["C", 0.3333, 0.5, 0.4664], ["C", 0.5, 0.8333, 0.4664], ["C", 0.5, 0.3333, 0.4664], ["C", 0.6667, 0.6667, 0.4664], ["C", 0.8333, 0.0, 0.4664], ["C", 0.6667, 0.1667, 0.4664], ["C", 0.8333, 0.5, 0.4664], ["C", 0.0, 0.8333, 0.4664], ["C", 0.0, 0.3333, 0.4664], ["Si", 0.1667, 0.6667, 0.4259], ["Si", 0.3333, 0.0, 0.4259], ["Si", 0.1667, 0.1667, 0.4259], ["Si", 0.3333, 0.5, 0.4259], ["Si", 0.5, 0.8333, 0.4259], ["Si", 0.5, 0.3333, 0.4259], ["Si", 0.6667, 0.6667, 0.4259], ["Si", 0.8333, 0.0, 0.4259], ["Si", 0.6667, 0.1667, 0.4259], ["Si", 0.8333, 0.5, 0.4259], ["Si", 0.0, 0.8333, 0.4259], ["Si", 0.0, 0.3333, 0.4259], ["C", 1.0, 0.5, 0.4125], ["C", 0.1667, 0.8333, 0.4125], ["C", 0.0, 0.0, 0.4125], ["C", 0.1667, 0.3333, 0.4125], ["C", 0.3333, 0.6667, 0.4125], ["C", 0.3333, 0.1667, 0.4125], ["C", 0.5, 0.5, 0.4125], ["C", 0.6667, 0.8333, 0.4125], ["C", 0.5, 1.0, 0.4125], ["C", 0.6667, 0.3333, 0.4125], ["C", 0.8333, 0.6667, 0.4125], ["C", 0.8333, 0.1667, 0.4125], ["Si", 1.0, 0.5, 0.3719], ["Si", 0.1667, 0.8333, 0.3719], ["Si", 0.0, 0.0, 0.3719], ["Si", 0.1667, 0.3333, 0.3719], ["Si", 0.3333, 0.6667, 0.3719], ["Si", 0.3333, 0.1667, 0.3719], ["Si", 0.5, 0.5, 0.3719], ["Si", 0.6667, 0.8333, 0.3719], ["Si", 0.5, 1.0, 0.3719], ["Si", 0.6667, 0.3333, 0.3719], ["Si", 0.8333, 0.6667, 0.3719], ["Si", 0.8333, 0.1667, 0.3719], ["C", 0.1667, 0.6667, 0.3584], ["C", 0.3333, 0.0, 0.3584], ["C", 0.1667, 0.1667, 0.3584], ["C", 0.3333, 0.5, 0.3584], ["C", 0.5, 0.8333, 0.3584], ["C", 0.5, 0.3333, 0.3584], ["C", 0.6667, 0.6667, 0.3584], ["C", 0.8333, 0.0, 0.3584], ["C", 0.6667, 0.1667, 0.3584], ["C", 0.8333, 0.5, 0.3584], ["C", 0.0, 0.8333, 0.3584], ["C", 0.0, 0.3333, 0.3584], ["H", 0.1667, 0.6667, 0.3354], ["H", 0.3333, 0.0, 0.3354], ["H", 0.1667, 0.1667, 0.3354], ["H", 0.3333, 0.5, 0.3354], ["H", 0.5, 0.8333, 0.3354], ["H", 0.5, 0.3333, 0.3354], ["H", 0.6667, 0.6667, 0.3354], ["H", 0.8333, 0.0, 0.3354], ["H", 0.6667, 0.1667, 0.3354], ["H", 0.8333, 0.5, 0.3354], ["H", 0.0, 0.8333, 0.3354], ["H", 0.0, 0.3333, 0.3354], ["Si", 0.0022, 0.5022, 0.9994], ["Si", 0.168, 0.8352, 0.9972], ["Si", 0.0007, 0.0001, 0.0004], ["Si", 0.1686, 0.3363, 0.999], ["Si", 0.3317, 0.6669, 0.0002], ["Si", 0.3352, 0.1711, 0.0002], ["Si", 0.5017, 0.5039, 0.0006], ["Si", 0.667, 0.8393, 0.002], ["Si", 0.5007, 0.0049, 0.999], ["Si", 0.6681, 0.3351, 0.0016], ["Si", 0.8345, 0.6688, 1.0], ["Si", 0.837, 0.1718, 0.0008], ["C", 0.1662, 0.6697, 0.0131], ["C", 0.3332, 0.0029, 0.0122], ["C", 0.1676, 0.1683, 0.0126], ["C", 0.3347, 0.5024, 0.0141], ["C", 0.4989, 0.8365, 0.0129], ["C", 0.5007, 0.3356, 0.0141], ["C", 0.6688, 0.6712, 0.0133], ["C", 0.8359, 0.0034, 0.0143], ["C", 0.6677, 0.1684, 0.0143], ["C", 0.8355, 0.5029, 0.0128], ["C", 0.0019, 0.8339, 0.0131], ["C", 0.0031, 0.3373, 0.0134], ["Si", 0.1663, 0.6672, 0.0536], ["Si", 0.3332, 0.0004, 0.0535], ["Si", 0.167, 0.167, 0.0538], ["Si", 0.3332, 0.5003, 0.054], ["Si", 0.4995, 0.8339, 0.054], ["Si", 0.4995, 0.3331, 0.0544], ["Si", 0.667, 0.6676, 0.0542], ["Si", 0.834, 0.0006, 0.0545], ["Si", 0.6665, 0.1666, 0.0543], ["Si", 0.8343, 0.5008, 0.054], ["Si", 0.0007, 0.8332, 0.0537], ["Si", 0.0009, 0.3344, 0.0539], ["C", 0.1667, 0.5, 0.0674], ["C", 0.3333, 0.8333, 0.0674], ["C", 0.1667, 1.0, 0.0674], ["C", 0.3333, 0.3333, 0.0674], ["C", 0.5, 0.6667, 0.0674], ["C", 0.5, 0.1667, 0.0674], ["C", 0.6667, 0.5, 0.0674], ["C", 0.8333, 0.8333, 0.0674], ["C", 0.6667, 1.0, 0.0674], ["C", 0.8333, 0.3333, 0.0674], ["C", 0.0, 0.6667, 0.0674], ["C", 0.0, 0.1667, 0.0674], ["Si", 0.1667, 0.5, 0.108], ["Si", 0.3333, 0.8333, 0.108], ["Si", 0.1667, 1.0, 0.108], ["Si", 0.3333, 0.3333, 0.108], ["Si", 0.5, 0.6667, 0.108], ["Si", 0.5, 0.1667, 0.108], ["Si", 0.6667, 0.5, 0.108], ["Si", 0.8333, 0.8333, 0.108], ["Si", 0.6667, 1.0, 0.108], ["Si", 0.8333, 0.3333, 0.108], ["Si", 0.0, 0.6667, 0.108], ["Si", 0.0, 0.1667, 0.108], ["C", 0.1667, 0.6667, 0.1216], ["C", 0.3333, 0.0, 0.1216], ["C", 0.1667, 0.1667, 0.1216], ["C", 0.3333, 0.5, 0.1216], ["C", 0.5, 0.8333, 0.1216], ["C", 0.5, 0.3333, 0.1216], ["C", 0.6667, 0.6667, 0.1216], ["C", 0.8333, 0.0, 0.1216], ["C", 0.6667, 0.1667, 0.1216], ["C", 0.8333, 0.5, 0.1216], ["C", 0.0, 0.8333, 0.1216], ["C", 0.0, 0.3333, 0.1216], ["Si", 0.1667, 0.6667, 0.1621], ["Si", 0.3333, 0.0, 0.1621], ["Si", 0.1667, 0.1667, 0.1621], ["Si", 0.3333, 0.5, 0.1621], ["Si", 0.5, 0.8333, 0.1621], ["Si", 0.5, 0.3333, 0.1621], ["Si", 0.6667, 0.6667, 0.1621], ["Si", 0.8333, 0.0, 0.1621], ["Si", 0.6667, 0.1667, 0.1621], ["Si", 0.8333, 0.5, 0.1621], ["Si", 0.0, 0.8333, 0.1621], ["Si", 0.0, 0.3333, 0.1621], ["C", 1.0, 0.5, 0.1755], ["C", 0.1667, 0.8333, 0.1755], ["C", 0.0, 0.0, 0.1755], ["C", 0.1667, 0.3333, 0.1755], ["C", 0.3333, 0.6667, 0.1755], ["C", 0.3333, 0.1667, 0.1755], ["C", 0.5, 0.5, 0.1755], ["C", 0.6667, 0.8333, 0.1755], ["C", 0.5, 1.0, 0.1755], ["C", 0.6667, 0.3333, 0.1755], ["C", 0.8333, 0.6667, 0.1755], ["C", 0.8333, 0.1667, 0.1755], ["Si", 1.0, 0.5, 0.2161], ["Si", 0.1667, 0.8333, 0.2161], ["Si", 0.0, 0.0, 0.2161], ["Si", 0.1667, 0.3333, 0.2161], ["Si", 0.3333, 0.6667, 0.2161], ["Si", 0.3333, 0.1667, 0.2161], ["Si", 0.5, 0.5, 0.2161], ["Si", 0.6667, 0.8333, 0.2161], ["Si", 0.5, 1.0, 0.2161], ["Si", 0.6667, 0.3333, 0.2161], ["Si", 0.8333, 0.6667, 0.2161], ["Si", 0.8333, 0.1667, 0.2161], ["C", 0.1667, 0.6667, 0.2296], ["C", 0.3333, 0.0, 0.2296], ["C", 0.1667, 0.1667, 0.2296], ["C", 0.3333, 0.5, 0.2296], ["C", 0.5, 0.8333, 0.2296], ["C", 0.5, 0.3333, 0.2296], ["C", 0.6667, 0.6667, 0.2296], ["C", 0.8333, 0.0, 0.2296], ["C", 0.6667, 0.1667, 0.2296], ["C", 0.8333, 0.5, 0.2296], ["C", 0.0, 0.8333, 0.2296], ["C", 0.0, 0.3333, 0.2296], ["H", 0.1667, 0.6667, 0.2526], ["H", 0.3333, 0.0, 0.2526], ["H", 0.1667, 0.1667, 0.2526], ["H", 0.3333, 0.5, 0.2526], ["H", 0.5, 0.8333, 0.2526], ["H", 0.5, 0.3333, 0.2526], ["H", 0.6667, 0.6667, 0.2526], ["H", 0.8333, 0.0, 0.2526], ["H", 0.6667, 0.1667, 0.2526], ["H", 0.8333, 0.5, 0.2526], ["H", 0.0, 0.8333, 0.2526], ["H", 0.0, 0.3333, 0.2526], ["O", 0.3267, 0.8884, 0.6673], ["O", 0.943, 0.3942, 0.7995], ["O", 0.1787, 0.0644, 0.67], ["O", 0.3146, 0.6575, 0.9654], ["Al", 0.6798, 0.023, 0.9508], ["O", 0.7821, 0.7772, 0.6685], ["O", 0.6231, 0.5114, 0.8787], ["O", 0.7543, 0.5119, 0.7741], ["N", 0.0316, 0.019, 0.7322], ["N", 0.6976, 0.8249, 0.8631], ["N", 0.2528, 0.4885, 0.8019], ["Al", 0.4083, 0.9674, 0.7392], ["Al", 0.5907, 0.6339, 0.8541], ["O", 0.4975, 0.7235, 0.9097], ["Al", 0.5159, 0.2052, 0.7085], ["N", 0.337, 0.082, 0.7246], ["Al", 0.4862, 0.2698, 0.8287], ["Al", 0.2437, 0.7566, 0.6948], ["N", 0.7463, 0.8809, 0.7694], ["Al", 0.3464, 0.3609, 0.9494], ["O", 0.9724, 0.1764, 0.7786], ["Al", 0.5097, 0.3549, 0.6452], ["Ca", 0.0019, 0.8277, 0.6525], ["O", 0.1285, 0.9257, 0.8498], ["Al", 0.166, 0.4985, 0.9489], ["N", 0.5493, 0.5077, 0.6716], ["O", 0.0977, 0.2485, 0.8342], ["O", 0.0002, 0.5068, 0.6259], ["O", 0.8306, 0.8597, 0.9163], ["O", 0.2348, 0.3052, 0.7525], ["O", 0.655, 0.8109, 0.6218], ["O", 0.5153, 0.5001, 0.6198], ["Ca", 0.768, 0.3175, 0.7601], ["O", 0.8021, 0.047, 0.8247], ["O", 0.8278, 0.6749, 0.9641], ["N", 0.5531, 0.2419, 0.9119], ["O", 0.6401, 0.6393, 0.8164], ["Al", 0.7564, 0.5637, 0.8092], ["Al", 0.5138, 0.1846, 0.9485], ["Ca", 0.3484, 0.8154, 0.9275], ["Ca", 0.7941, 0.9839, 0.6557], ["Al", 0.1617, 0.0088, 0.7079], ["O", 0.9877, 0.9799, 0.9652], ["O", 0.001, 0.5591, 0.7341], ["Al", 0.8246, 0.8312, 0.9519], ["N", 0.496, 0.8173, 0.8136], ["O", 0.2965, 0.9613, 0.8966], ["N", 0.7943, 0.6892, 0.7246], ["N", 0.3218, 0.6682, 0.6259], ["Al", 0.7855, 0.0445, 0.7871], ["Al", 0.3269, 0.6508, 0.8276], ["O", 0.9317, 0.6324, 0.8732], ["O", 0.6631, 0.3327, 0.9664], ["O", 0.6156, 0.375, 0.7262], ["O", 0.3788, 0.2336, 0.8619], ["Al", 0.2832, 0.3796, 0.8332], ["Al", 0.8334, 0.8825, 0.7352], ["Al", 0.841, 0.5105, 0.6404], ["Al", 0.6363, 0.9264, 0.8424], ["Al", 0.0425, 0.4548, 0.7106], ["Al", 0.768, 0.4754, 0.8668], ["Al", 0.3538, 0.4371, 0.7765], ["N", 0.8209, 0.6543, 0.6238], ["O", 0.5059, 0.0119, 0.625], ["O", 0.1743, 0.842, 0.9622], ["Al", 0.9435, 0.6588, 0.7141], ["N", 0.3437, 0.1932, 0.6257], ["N", 0.18, 0.3449, 0.9625], ["O", 0.7973, 0.1502, 0.6221], ["Al", 0.6501, 0.1593, 0.8927], ["O", 0.2066, 0.5481, 0.9132], ["O", 0.501, 0.4963, 0.9659], ["N", 0.9561, 0.2762, 0.724], ["O", 0.7609, 0.1765, 0.6732], ["N", 0.5134, 0.575, 0.7591], ["Al", 0.4743, 0.9785, 0.8018], ["Al", 0.5949, 0.7295, 0.7865], ["Al", 0.6767, 0.8526, 0.9003], ["O", 0.7949, 0.3364, 0.8826], ["O", 0.6078, 0.0567, 0.8609], ["Al", 0.43, 0.8345, 0.645], ["O", 0.7514, 0.9617, 0.7106], ["Al", 0.169, 0.1756, 0.6391], ["O", 0.6546, 0.1096, 0.7893], ["Ca", 0.2496, 0.1017, 0.7689], ["N", 0.3827, 0.5453, 0.8567], ["O", 0.1909, 0.8862, 0.6233], ["Al", 0.56, 0.91, 0.7064], ["O", 0.0078, 0.4986, 0.9635], ["O", 0.0062, 0.0206, 0.6245], ["O", 0.8644, 0.5678, 0.6786], ["O", 0.6814, 0.8597, 0.9656], ["O", 0.498, 0.1933, 0.669], ["N", 0.3804, 0.7958, 0.7225], ["Al", 0.6542, 0.5329, 0.7468], ["Ca", 0.825, 0.4806, 0.9331], ["Al", 0.3286, 0.0403, 0.6493], ["N", 0.5115, 0.0181, 0.9618], ["Al", 0.7842, 0.1481, 0.7089], ["O", 0.9402, 0.6948, 0.8153], ["Al", 0.3585, 0.5545, 0.897], ["O", 0.3695, 0.3935, 0.9118], ["N", 0.6753, 0.3435, 0.6269], ["Al", 0.3083, 0.0298, 0.8617], ["Ca", 0.1354, 0.9641, 0.9288], ["O", 0.3777, 0.3205, 0.8068], ["N", 0.6786, 0.3983, 0.8318], ["Ca", 0.0721, 0.6256, 0.7865], ["O", 0.1898, 0.6958, 0.833], ["Al", 0.4809, 0.3404, 0.8924], ["Al", 0.7208, 0.6158, 0.6886], ["Ca", 0.4074, 0.5751, 0.706], ["Al", 0.0494, 0.1943, 0.7431], ["N", 0.1729, 0.5584, 0.6831], ["Al", 0.6677, 0.1799, 0.6429], ["O", 0.831, 0.1655, 0.966], ["O", 0.5481, 0.8427, 0.6716], ["Ca", 0.9437, 0.9704, 0.8428], ["O", 0.1036, 0.811, 0.7015], ["N", 0.1597, 0.3387, 0.629], ["O", 0.3504, 0.1906, 0.9623], ["O", 0.418, 0.0765, 0.8268], ["N", 0.5999, 0.094, 0.7229], ["O", 0.3459, 0.943, 0.775], ["Al", 0.6523, 0.6578, 0.6402], ["Ca", 0.7894, 0.2536, 0.8343], ["Al", 0.0623, 0.3278, 0.8026], ["Al", 0.0544, 0.7336, 0.8459], ["Al", 0.1686, 0.5094, 0.6436], ["O", 0.6788, 0.0235, 0.9132]]}, "structure_after_r2scan": {"lattice_angstrom": [[9.228, 5.328, 0.0], [-9.228, 5.328, 0.0], [0.0, 0.0, 46.608]], "sites_fractional": [["Si", 0.9998, 0.5004, 0.5881], ["Si", 0.1694, 0.8409, 0.5885], ["Si", 0.9975, 0.9999, 0.5882], ["Si", 0.164, 0.3325, 0.5911], ["Si", 0.3297, 0.6636, 0.5894], ["Si", 0.336, 0.1709, 0.5882], ["Si", 0.4987, 0.4982, 0.5852], ["Si", 0.6632, 0.8269, 0.5868], ["Si", 0.4992, 0.0004, 0.587], ["Si", 0.6669, 0.3342, 0.5883], ["Si", 0.8302, 0.6629, 0.5877], ["Si", 0.8256, 0.1622, 0.5882], ["C", 0.1651, 0.6689, 0.5754], ["C", 0.3353, 0.0034, 0.5743], ["C", 0.1656, 0.1671, 0.5755], ["C", 0.3295, 0.4977, 0.5749], ["C", 0.4976, 0.8325, 0.5751], ["C", 0.501, 0.3325, 0.5736], ["C", 0.6658, 0.6649, 0.5728], ["C", 0.8309, 0.9981, 0.5749], ["C", 0.6635, 0.1668, 0.5742], ["C", 0.8339, 0.4981, 0.5743], ["C", 0.9987, 0.8337, 0.5752], ["C", 0.9975, 0.3316, 0.5761], ["Si", 0.166, 0.667, 0.5345], ["Si", 0.3338, 0.0008, 0.5339], ["Si", 0.1666, 0.1672, 0.5345], ["Si", 0.3317, 0.4992, 0.5343], ["Si", 0.4991, 0.8328, 0.5342], ["Si", 0.5003, 0.3325, 0.5336], ["Si", 0.6668, 0.6665, 0.5332], ["Si", 0.8331, 0.9996, 0.5341], ["Si", 0.6658, 0.1669, 0.5338], ["Si", 0.8335, 0.4993, 0.5339], ["Si", 0.9997, 0.8333, 0.5343], ["Si", 0.9999, 0.333, 0.5347], ["C", 0.1667, 0.5, 0.5206], ["C", 0.3333, 0.8333, 0.5206], ["C", 0.1667, 1.0, 0.5206], ["C", 0.3333, 0.3333, 0.5206], ["C", 0.5, 0.6667, 0.5206], ["C", 0.5, 0.1667, 0.5206], ["C", 0.6667, 0.5, 0.5206], ["C", 0.8333, 0.8333, 0.5206], ["C", 0.6667, 1.0, 0.5206], ["C", 0.8333, 0.3333, 0.5206], ["C", 0.0, 0.6667, 0.5206], ["C", 0.0, 0.1667, 0.5206], ["Si", 0.1667, 0.5, 0.4799], ["Si", 0.3333, 0.8333, 0.4799], ["Si", 0.1667, 1.0, 0.4799], ["Si", 0.3333, 0.3333, 0.4799], ["Si", 0.5, 0.6667, 0.4799], ["Si", 0.5, 0.1667, 0.4799], ["Si", 0.6667, 0.5, 0.4799], ["Si", 0.8333, 0.8333, 0.4799], ["Si", 0.6667, 1.0, 0.4799], ["Si", 0.8333, 0.3333, 0.4799], ["Si", 0.0, 0.6667, 0.4799], ["Si", 0.0, 0.1667, 0.4799], ["C", 0.1667, 0.6667, 0.4664], ["C", 0.3333, 0.0, 0.4664], ["C", 0.1667, 0.1667, 0.4664], ["C", 0.3333, 0.5, 0.4664], ["C", 0.5, 0.8333, 0.4664], ["C", 0.5, 0.3333, 0.4664], ["C", 0.6667, 0.6667, 0.4664], ["C", 0.8333, 0.0, 0.4664], ["C", 0.6667, 0.1667, 0.4664], ["C", 0.8333, 0.5, 0.4664], ["C", 0.0, 0.8333, 0.4664], ["C", 0.0, 0.3333, 0.4664], ["Si", 0.1667, 0.6667, 0.4259], ["Si", 0.3333, 0.0, 0.4259], ["Si", 0.1667, 0.1667, 0.4259], ["Si", 0.3333, 0.5, 0.4259], ["Si", 0.5, 0.8333, 0.4259], ["Si", 0.5, 0.3333, 0.4259], ["Si", 0.6667, 0.6667, 0.4259], ["Si", 0.8333, 0.0, 0.4259], ["Si", 0.6667, 0.1667, 0.4259], ["Si", 0.8333, 0.5, 0.4259], ["Si", 0.0, 0.8333, 0.4259], ["Si", 0.0, 0.3333, 0.4259], ["C", 1.0, 0.5, 0.4125], ["C", 0.1667, 0.8333, 0.4125], ["C", 0.0, 0.0, 0.4125], ["C", 0.1667, 0.3333, 0.4125], ["C", 0.3333, 0.6667, 0.4125], ["C", 0.3333, 0.1667, 0.4125], ["C", 0.5, 0.5, 0.4125], ["C", 0.6667, 0.8333, 0.4125], ["C", 0.5, 1.0, 0.4125], ["C", 0.6667, 0.3333, 0.4125], ["C", 0.8333, 0.6667, 0.4125], ["C", 0.8333, 0.1667, 0.4125], ["Si", 1.0, 0.5, 0.3719], ["Si", 0.1667, 0.8333, 0.3719], ["Si", 0.0, 0.0, 0.3719], ["Si", 0.1667, 0.3333, 0.3719], ["Si", 0.3333, 0.6667, 0.3719], ["Si", 0.3333, 0.1667, 0.3719], ["Si", 0.5, 0.5, 0.3719], ["Si", 0.6667, 0.8333, 0.3719], ["Si", 0.5, 1.0, 0.3719], ["Si", 0.6667, 0.3333, 0.3719], ["Si", 0.8333, 0.6667, 0.3719], ["Si", 0.8333, 0.1667, 0.3719], ["C", 0.1667, 0.6667, 0.3584], ["C", 0.3333, 0.0, 0.3584], ["C", 0.1667, 0.1667, 0.3584], ["C", 0.3333, 0.5, 0.3584], ["C", 0.5, 0.8333, 0.3584], ["C", 0.5, 0.3333, 0.3584], ["C", 0.6667, 0.6667, 0.3584], ["C", 0.8333, 0.0, 0.3584], ["C", 0.6667, 0.1667, 0.3584], ["C", 0.8333, 0.5, 0.3584], ["C", 0.0, 0.8333, 0.3584], ["C", 0.0, 0.3333, 0.3584], ["H", 0.1667, 0.6667, 0.3354], ["H", 0.3333, 0.0, 0.3354], ["H", 0.1667, 0.1667, 0.3354], ["H", 0.3333, 0.5, 0.3354], ["H", 0.5, 0.8333, 0.3354], ["H", 0.5, 0.3333, 0.3354], ["H", 0.6667, 0.6667, 0.3354], ["H", 0.8333, 0.0, 0.3354], ["H", 0.6667, 0.1667, 0.3354], ["H", 0.8333, 0.5, 0.3354], ["H", 0.0, 0.8333, 0.3354], ["H", 0.0, 0.3333, 0.3354], ["Si", 0.0022, 0.4995, 0.9994], ["Si", 0.168, 0.8323, 0.9975], ["Si", 0.0004, 0.9975, 0.0003], ["Si", 0.1683, 0.3328, 0.9991], ["Si", 0.3309, 0.6636, 0.0001], ["Si", 0.3354, 0.1679, 0.0005], ["Si", 0.5011, 0.501, 0.0004], ["Si", 0.6673, 0.8356, 0.0019], ["Si", 0.5006, 0.0011, 0.9991], ["Si", 0.6678, 0.3328, 0.001], ["Si", 0.8346, 0.6664, 1.0], ["Si", 0.8359, 0.1685, 0.0004], ["C", 0.1661, 0.667, 0.0132], ["C", 0.3335, 0.0002, 0.0124], ["C", 0.1675, 0.1653, 0.0126], ["C", 0.3345, 0.4999, 0.0141], ["C", 0.4989, 0.833, 0.0128], ["C", 0.5011, 0.3335, 0.0139], ["C", 0.6684, 0.6681, 0.0132], ["C", 0.8356, 0.0011, 0.0142], ["C", 0.6677, 0.1666, 0.014], ["C", 0.8352, 0.5004, 0.0126], ["C", 0.0018, 0.8316, 0.0132], ["C", 0.0021, 0.3341, 0.0132], ["Si", 0.1661, 0.6667, 0.0536], ["Si", 0.3332, 1.0, 0.0535], ["Si", 0.1668, 0.1664, 0.0538], ["Si", 0.3332, 0.4999, 0.054], ["Si", 0.4995, 0.8332, 0.0539], ["Si", 0.4997, 0.3328, 0.0542], ["Si", 0.6668, 0.6669, 0.0541], ["Si", 0.834, 0.0003, 0.0543], ["Si", 0.6666, 0.1664, 0.0541], ["Si", 0.8342, 0.5002, 0.0538], ["Si", 0.0006, 0.8327, 0.0537], ["Si", 0.0006, 0.3337, 0.0538], ["C", 0.1667, 0.5, 0.0674], ["C", 0.3333, 0.8333, 0.0674], ["C", 0.1667, 1.0, 0.0674], ["C", 0.3333, 0.3333, 0.0674], ["C", 0.5, 0.6667, 0.0674], ["C", 0.5, 0.1667, 0.0674], ["C", 0.6667, 0.5, 0.0674], ["C", 0.8333, 0.8333, 0.0674], ["C", 0.6667, 1.0, 0.0674], ["C", 0.8333, 0.3333, 0.0674], ["C", 0.0, 0.6667, 0.0674], ["C", 0.0, 0.1667, 0.0674], ["Si", 0.1667, 0.5, 0.108], ["Si", 0.3333, 0.8333, 0.108], ["Si", 0.1667, 1.0, 0.108], ["Si", 0.3333, 0.3333, 0.108], ["Si", 0.5, 0.6667, 0.108], ["Si", 0.5, 0.1667, 0.108], ["Si", 0.6667, 0.5, 0.108], ["Si", 0.8333, 0.8333, 0.108], ["Si", 0.6667, 1.0, 0.108], ["Si", 0.8333, 0.3333, 0.108], ["Si", 0.0, 0.6667, 0.108], ["Si", 0.0, 0.1667, 0.108], ["C", 0.1667, 0.6667, 0.1216], ["C", 0.3333, 0.0, 0.1216], ["C", 0.1667, 0.1667, 0.1216], ["C", 0.3333, 0.5, 0.1216], ["C", 0.5, 0.8333, 0.1216], ["C", 0.5, 0.3333, 0.1216], ["C", 0.6667, 0.6667, 0.1216], ["C", 0.8333, 0.0, 0.1216], ["C", 0.6667, 0.1667, 0.1216], ["C", 0.8333, 0.5, 0.1216], ["C", 0.0, 0.8333, 0.1216], ["C", 0.0, 0.3333, 0.1216], ["Si", 0.1667, 0.6667, 0.1621], ["Si", 0.3333, 0.0, 0.1621], ["Si", 0.1667, 0.1667, 0.1621], ["Si", 0.3333, 0.5, 0.1621], ["Si", 0.5, 0.8333, 0.1621], ["Si", 0.5, 0.3333, 0.1621], ["Si", 0.6667, 0.6667, 0.1621], ["Si", 0.8333, 0.0, 0.1621], ["Si", 0.6667, 0.1667, 0.1621], ["Si", 0.8333, 0.5, 0.1621], ["Si", 0.0, 0.8333, 0.1621], ["Si", 0.0, 0.3333, 0.1621], ["C", 1.0, 0.5, 0.1755], ["C", 0.1667, 0.8333, 0.1755], ["C", 0.0, 0.0, 0.1755], ["C", 0.1667, 0.3333, 0.1755], ["C", 0.3333, 0.6667, 0.1755], ["C", 0.3333, 0.1667, 0.1755], ["C", 0.5, 0.5, 0.1755], ["C", 0.6667, 0.8333, 0.1755], ["C", 0.5, 1.0, 0.1755], ["C", 0.6667, 0.3333, 0.1755], ["C", 0.8333, 0.6667, 0.1755], ["C", 0.8333, 0.1667, 0.1755], ["Si", 1.0, 0.5, 0.2161], ["Si", 0.1667, 0.8333, 0.2161], ["Si", 0.0, 0.0, 0.2161], ["Si", 0.1667, 0.3333, 0.2161], ["Si", 0.3333, 0.6667, 0.2161], ["Si", 0.3333, 0.1667, 0.2161], ["Si", 0.5, 0.5, 0.2161], ["Si", 0.6667, 0.8333, 0.2161], ["Si", 0.5, 1.0, 0.2161], ["Si", 0.6667, 0.3333, 0.2161], ["Si", 0.8333, 0.6667, 0.2161], ["Si", 0.8333, 0.1667, 0.2161], ["C", 0.1667, 0.6667, 0.2296], ["C", 0.3333, 0.0, 0.2296], ["C", 0.1667, 0.1667, 0.2296], ["C", 0.3333, 0.5, 0.2296], ["C", 0.5, 0.8333, 0.2296], ["C", 0.5, 0.3333, 0.2296], ["C", 0.6667, 0.6667, 0.2296], ["C", 0.8333, 0.0, 0.2296], ["C", 0.6667, 0.1667, 0.2296], ["C", 0.8333, 0.5, 0.2296], ["C", 0.0, 0.8333, 0.2296], ["C", 0.0, 0.3333, 0.2296], ["H", 0.1667, 0.6667, 0.2526], ["H", 0.3333, 0.0, 0.2526], ["H", 0.1667, 0.1667, 0.2526], ["H", 0.3333, 0.5, 0.2526], ["H", 0.5, 0.8333, 0.2526], ["H", 0.5, 0.3333, 0.2526], ["H", 0.6667, 0.6667, 0.2526], ["H", 0.8333, 0.0, 0.2526], ["H", 0.6667, 0.1667, 0.2526], ["H", 0.8333, 0.5, 0.2526], ["H", 0.0, 0.8333, 0.2526], ["H", 0.0, 0.3333, 0.2526], ["O", 0.3179, 0.8709, 0.667], ["O", 0.9341, 0.3641, 0.7995], ["O", 0.1753, 0.0519, 0.6701], ["O", 0.3114, 0.6506, 0.9653], ["Al", 0.678, 0.0139, 0.9507], ["O", 0.7767, 0.7649, 0.6687], ["O", 0.6147, 0.4852, 0.8784], ["O", 0.7417, 0.4829, 0.774], ["N", 0.0241, 0.9944, 0.7321], ["N", 0.689, 0.7985, 0.8633], ["N", 0.2435, 0.4594, 0.8024], ["Al", 0.402, 0.944, 0.7392], ["Al", 0.5828, 0.6079, 0.8541], ["O", 0.4896, 0.7027, 0.9095], ["Al", 0.5094, 0.1819, 0.7084], ["N", 0.3307, 0.0587, 0.7247], ["Al", 0.4744, 0.2407, 0.8284], ["Al", 0.2379, 0.738, 0.6944], ["N", 0.7362, 0.8529, 0.7692], ["Al", 0.3453, 0.3535, 0.9496], ["O", 0.9624, 0.148, 0.7783], ["Al", 0.5065, 0.3458, 0.6446], ["Ca", 0.9982, 0.8171, 0.6524], ["O", 0.1141, 0.8962, 0.8485], ["Al", 0.1638, 0.4905, 0.949], ["N", 0.5442, 0.4943, 0.6716], ["O", 0.0899, 0.2185, 0.8341], ["O", 0.9977, 0.4998, 0.6254], ["O", 0.8286, 0.8504, 0.9157], ["O", 0.2261, 0.2795, 0.7526], ["O", 0.6539, 0.8032, 0.6216], ["O", 0.5132, 0.4936, 0.6198], ["Ca", 0.7579, 0.2907, 0.7603], ["O", 0.7934, 0.0187, 0.8248], ["O", 0.8288, 0.6718, 0.9641], ["N", 0.5377, 0.2132, 0.9109], ["O", 0.6291, 0.6095, 0.8164], ["Al", 0.7438, 0.5322, 0.8092], ["Al", 0.5151, 0.1771, 0.9484], ["Ca", 0.3457, 0.8034, 0.927], ["Ca", 0.7921, 0.9758, 0.655], ["Al", 0.1564, 0.9887, 0.7077], ["O", 0.9887, 0.977, 0.9651], ["O", 0.9907, 0.5347, 0.7335], ["Al", 0.8278, 0.8284, 0.9515], ["N", 0.4858, 0.7882, 0.8135], ["O", 0.2806, 0.9355, 0.8957], ["N", 0.7862, 0.6666, 0.7246], ["N", 0.3179, 0.6576, 0.6256], ["Al", 0.7764, 0.0157, 0.7872], ["Al", 0.3174, 0.6223, 0.828], ["O", 0.9209, 0.6019, 0.8741], ["O", 0.6626, 0.3292, 0.9656], ["O", 0.6079, 0.3509, 0.7259], ["O", 0.3645, 0.2077, 0.8614], ["Al", 0.2753, 0.3515, 0.8335], ["Al", 0.8253, 0.8585, 0.7351], ["Al", 0.8378, 0.5005, 0.6399], ["Al", 0.6262, 0.8973, 0.8422], ["Al", 0.0337, 0.4326, 0.7098], ["Al", 0.7572, 0.4454, 0.8667], ["Al", 0.3457, 0.4089, 0.7768], ["N", 0.8172, 0.6451, 0.6237], ["O", 0.4972, 0.002, 0.6248], ["O", 0.1743, 0.8374, 0.9626], ["Al", 0.9362, 0.6378, 0.7137], ["N", 0.3418, 0.1836, 0.6257], ["N", 0.1796, 0.3388, 0.9626], ["O", 0.7884, 0.1406, 0.6222], ["Al", 0.6383, 0.1329, 0.8921], ["O", 0.2013, 0.5331, 0.913], ["O", 0.4988, 0.4912, 0.9657], ["N", 0.953, 0.2545, 0.7235], ["O", 0.7599, 0.1672, 0.6737], ["N", 0.5035, 0.5484, 0.7589], ["Al", 0.4628, 0.9489, 0.8018], ["Al", 0.5857, 0.7018, 0.7865], ["Al", 0.6684, 0.8314, 0.9003], ["O", 0.7837, 0.3058, 0.8816], ["O", 0.596, 0.0262, 0.8607], ["Al", 0.4256, 0.8234, 0.6446], ["O", 0.7463, 0.9423, 0.7106], ["Al", 0.1674, 0.1653, 0.6391], ["O", 0.6439, 0.0803, 0.7895], ["Ca", 0.234, 0.0696, 0.7688], ["N", 0.3742, 0.5195, 0.8567], ["O", 0.187, 0.8778, 0.6229], ["Al", 0.5556, 0.8901, 0.7062], ["O", 0.0075, 0.4943, 0.9634], ["O", 0.004, 0.0119, 0.6244], ["O", 0.8582, 0.5529, 0.6781], ["O", 0.6827, 0.8537, 0.9654], ["O", 0.4975, 0.1744, 0.6686], ["N", 0.3757, 0.7735, 0.7218], ["Al", 0.6454, 0.5075, 0.7464], ["Ca", 0.8315, 0.4856, 0.9334], ["Al", 0.3263, 0.0261, 0.6484], ["N", 0.5109, 0.011, 0.9619], ["Al", 0.7785, 0.1282, 0.7089], ["O", 0.9283, 0.6551, 0.8158], ["Al", 0.3506, 0.5341, 0.8968], ["O", 0.3628, 0.3738, 0.9117], ["N", 0.6709, 0.3346, 0.6268], ["Al", 0.2928, 0.0016, 0.8608], ["Ca", 0.1516, 0.9728, 0.9308], ["O", 0.3685, 0.2925, 0.8063], ["N", 0.6664, 0.3673, 0.8317], ["Ca", 0.0638, 0.5961, 0.7871], ["O", 0.1803, 0.6672, 0.8337], ["Al", 0.4695, 0.3159, 0.8919], ["Al", 0.7155, 0.6024, 0.6883], ["Ca", 0.3979, 0.5502, 0.7078], ["Al", 0.0417, 0.1696, 0.743], ["N", 0.166, 0.5406, 0.6829], ["Al", 0.6598, 0.1702, 0.6442], ["O", 0.8279, 0.159, 0.9656], ["O", 0.5483, 0.8386, 0.6704], ["Ca", 0.9404, 0.9602, 0.8471], ["O", 0.097, 0.7908, 0.7015], ["N", 0.1569, 0.3279, 0.6289], ["O", 0.351, 0.1849, 0.9625], ["O", 0.4046, 0.0472, 0.8267], ["N", 0.5938, 0.072, 0.723], ["O", 0.3358, 0.9149, 0.7747], ["Al", 0.65, 0.6501, 0.64], ["Ca", 0.7761, 0.2237, 0.8338], ["Al", 0.0532, 0.2976, 0.8027], ["Al", 0.0424, 0.7034, 0.8465], ["Al", 0.1664, 0.498, 0.6433], ["O", 0.6705, 0.0029, 0.9131]]}, "definitions": "The barrier for holes is the channel's valence edge less the insulator's, and that for electrons is the insulator's conduction edge less the channel's. By our own rule, the glass's valence edge passes over one filled level for every 20 anions, which in oxides usually puts it 0.2 to 0.7 eV under the highest, and with nitrogen can put it further. Its conduction edge passes over up to as many empty levels that are spread over fewer than ten atoms.", "run_times": ["r²SCAN and HSE06 on the channel's crystal (8 atoms): 8 s on 16 vCPUs (Intel Xeon).", "melt, quench and vibrations of the glass with PET-MAD, 6 runs (122 atoms): 1,854 to 3,709 s each on 4 vCPUs (AMD EPYC).", "r²SCAN relaxation of the glass in the DFT code, 6 runs (122 atoms): 168 to 503 s each on 16 vCPUs (AMD EPYC, Intel Xeon).", "levels of the glass in the DFT code, once with HSE06 and twice with dielectric-dependent PBE0, 6 runs (122 atoms): 201 to 718 s each on 16 vCPUs (Intel Xeon).", "melt and quench of the insulator on the channel with PET-MAD, 10 runs (298 atoms): 1,309 to 1,564 s each on 16 vCPUs (AMD EPYC).", "r²SCAN relaxation of the stack in the DFT code, 10 runs (394 atoms): 174 to 1,010 s each on 16 vCPUs (AMD EPYC, Intel Xeon)."]}